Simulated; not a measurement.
{"formula": "MgSe", "space_group": "P6_3mc", "property": "point defect", "of": {"defect": "interstitial Se"}, "method": {"name": "r²SCAN+rVV10 supercell at one k-point, searched from several starting structures in PBEsol, corrected for its size, and set against HSE06's band edges", "program": "VASP 6.6.1, with our DFT code for the band edges and the permittivity, and pydefect 0.10.1 for the correction", "known_error": "This sort of defect wasn't checked systematically, but donors' levels deeper than 0.1 eV were 0.4 eV from measured ones on average, and anion vacancies' 0.6 eV; formation energies were 0.5 eV off for Schottky and Frenkel pairs, nearly all in halides, and a like calculation of neutral oxygen vacancies was 0.8 eV off."}, "notes": ["Charges from +4 to −2 were calculated, in a supercell of 48 atoms whose images lie 10.8 Å apart. There, at one mean-value k-point, away from Γ, VASP relaxed 27 defect structures with PBEsol, and then, with r²SCAN+rVV10, the best at each charge that the defect held. A relaxation stops, often at its first step in the second functional, once it is predicted to gain under 4 meV more in the first or 8 meV in the second, and that gain is counted. One that runs out of steps may have up to 50 meV left. The size correction (after Kumagai and Oba) uses a static permittivity of 6.5 to 7.0 by axis.", "The remaining notes are on the crystal's structure and ground state.", "A real form can lie above another if it is made at high pressure or temperature. DFT can also misrank two forms, as r²SCAN puts rutile above anatase, and hcp Co above bcc.", "The gap in r²SCAN+rVV10 is typically 20 to 30% too narrow, by our tests."], "caution": "Some of these results are doubtful; see the notes after them.", "structure": {"cell": {"a": 4.208, "c": 6.791}, "sites": [["Mg", "2b", "1/3", "2/3", 0], ["Se", "2b", "1/3", "2/3", 0.3787]], "relaxed_in": "r²SCAN+rVV10", "starting_structure": "a calculated one from the Materials Project"}, "values": {"host_band_gap_eV": 3.69, "stable_charges": [2, 1, 0, -2], "transition_levels": [{"charges": "+2/+1", "above_valence_band_eV": 0.43, "below_conduction_band_eV": 3.25}, {"charges": "+1/0", "above_valence_band_eV": 0.66, "below_conduction_band_eV": 3.02}, {"charges": "0/-2", "above_valence_band_eV": 2.71, "below_conduction_band_eV": 0.98}], "formation_energy_with_fermi_level_at_valence_band_top_eV": {"+3": 0.93, "+2": 0.41, "+1": 0.84, "0": 1.51, "-2": 6.92}, "formation_energy_with_fermi_level_in_mid_gap_eV": 1.51, "growth_for_these_energies": {"favours_the_defect": "most", "chemical_potentials_from_elements_at_0_K_eV": {"Se": -0.1}, "in_equilibrium_with": ["solid MgSe₂ from the Materials Project"]}, "opposite_growth": {"chemical_potentials_from_elements_at_0_K_eV": {"Se": -2.91}, "in_equilibrium_with": ["elemental Mg"], "adds_to_formation_energy_eV": 2.8}, "unpaired_electrons": {"+2": 0, "+1": 1, "0": 0, "-2": 0}}, "ground_state": {"method": "r²SCAN+rVV10", "program": "our DFT code", "energy_above_hull_meV_per_atom": 19, "magnetic_order": "none"}, "notes_on_the_results": {"notes": ["Aligned by the mean electrostatic potential, HSE06's valence-band top lies 0.33 eV below r²SCAN+rVV10's, and its conduction-band bottom 0.03 eV above r²SCAN+rVV10's, whose gap is 3.32 eV with the supercell's settings. Unless it is said below, a deep level stays put while those edges move, so its depth changes by that edge's shift.", "The level (0/−2) takes more than one electron at once (negative U), and there the charge −1 lies 0.18 eV higher with its hole self-trapped (and its self-interaction taken out).", "At a charge of −2, it has 6 Mg at 2.65 to 2.70 Å and 3 Se at 3.17 Å. At a charge of 0, it has 1 Se at 2.41 Å and 3 Mg at 2.50 to 2.69 Å, and one Se atom has moved 1.3 Å away from it. At a charge of +1, with one unpaired electron and 66% of the atoms' spin on two Se, it has 1 Se at 2.34 Å and 2 Mg at 2.59 to 2.77 Å, and one Se atom has moved 1.3 Å away from it. At a charge of +2, it has 3 Se at 2.42 to 2.93 Å and 1 Mg at 2.54 Å, and one Mg atom has moved 1.6 Å away from it.", "From its element at 0 K, whatever else that would form, it costs 0.10 eV less.", "The following capture's numbers are only for information, and aren't settled, since one of its two states is never stable. At a charge of −1 the defect can capture an electron from the conduction-band bottom, which frees 1.16 eV. The atoms then move, by 4.5 amu^½ Å in mass-weighted distance, and give 0.91 eV to phonons, so the emission peaks at 0.25 eV. Of that relaxation, 0.17 eV is the correction for the cell's size, mostly for the ions' polarisation beyond it. The motion and its forces are only those within the cell. By the forces that set off that motion, the phonons' mean energy is 28 meV, and so the Huang–Rhys factor is 32. That makes the band 0.38 eV wide at half its height in the cold, and 0.53 eV at 300 K. The two states' parabolas cross 0.02 eV up, which is the classical barrier to capture without light. Any error in HSE06's gap passes into these energies. This capture is at the level (−1/−2), 2.53 eV above the valence-band top and 1.16 eV below the conduction-band bottom. That isn't among the levels above, since the state at a charge of −1 misses being stable by 0.18 eV where it comes nearest. In that state the hole traps itself. It is shared by two Se, which close from 3.17 to 2.82 Å and hold 42% and 34% of its orbital.", "At a charge of +4 and +3 at least one starting structure didn't settle, or rearranged the whole cell, and is left out.", "With the Fermi level at the valence-band top, the formation energy is 1.45 eV at a charge of +4 and 4.39 eV at −1. By these runs those charges are never stable, and in a larger cell the defect may not keep +4.", "With the Fermi level less than 0.23 eV below the conduction-band bottom its energy is below zero, so it would form until it had pushed the Fermi level back.", "The size correction reaches 2.3 eV, so the energy at a charge of +3 is less sure. The charge +1 is stable by only 0.12 eV, which is within this method's error, so it may not be stable at all. Each charge's spin was chosen in PBEsol, at a k-point that splits degenerate levels, so a higher one may be the true one. Only the nearest neighbours are listed, so longer bonds may be left out. HSE06 often makes so wide a gap too narrow, by a few tenths of an eV or, in the widest, by over 2 eV, so levels may lie further from one edge or both than is given, and one just inside the true gap may be missed. The edges' error also passes into the formation energies of charged states, and of those with a shallow or localised carrier.", "The remaining notes are on the crystal's structure and ground state.", "The crystal lies 19 meV per atom above another structure of this formula, a measured one (COD 9008673) in space group Fm-3m."]}, "run_times": {"this_property": ["Our DFT code, r²SCAN single point, 2 runs (4 atoms): 3 s (144 k-points) and 4 s (486 k-points) on 4 vCPUs (AMD EPYC).", "Our DFT code, r²SCAN single point with band energies, 3 runs (4 atoms): from 2 s (144 k-points, bands at 3 k-points) to 5 s (144 k-points, bands at 64 k-points) on 4 vCPUs (AMD EPYC), summing to 10 s.", "Our DFT code, HSE06 single point with band energies (4 atoms, 75 k-points, bands at 1 k-point): 11 s on 16 vCPUs (Intel Xeon).", "Our DFT code, r²SCAN DFPT Γ-point phonons, permittivity and Born charges with their ground state (4 atoms, 144 k-points, 144-point k-mesh for the field's response in a reduced basis): 48 s on 4 vCPUs (AMD EPYC).", "pydefect, finite-size charge corrections, 34 runs: 2 to 3 s each on 4 vCPUs (Intel Xeon), summing to 71 s.", "Its runs, timed or not, include those on the perfect crystal, and any on an element, but not those behind its hull of competing phases."]}}